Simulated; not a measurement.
{"formula": "EuMn2O3", "space_group": "P-3m1", "property": "plasma frequency and Fermi velocity", "method": {"name": "r²SCAN+U (U = 1.7 eV on Mn)", "program": "The DFT code and BoltzTraP2 26.3.1", "known_error": "In our tests on 28 metals, its plasma frequencies missed the measured ones by 13% in the median and were mostly too high, most of all in the magnets Fe and FeSn, at 1.7 and 2.6 times the measured."}, "notes": ["BoltzTraP2 interpolated the bands from 9795 irreducible k-points. The sums over the Fermi surface are at 300 K, without spin–orbit coupling. The plasma frequency is Drude's, unscreened. All electrons are taken to have one mean free path λ, which isn't calculated. Correlations that make electrons heavier are left out.", "These figures depend on the U, and this method can leave a real Mott insulator metallic.", "These are the figures of the magnetic order that is given, and can change much with that order.", "The remaining notes are on the crystal's structure and ground state.", "r²SCAN can make the volume of a compound of divalent Eu 5% too small.", "r²SCAN+U can choose the wrong magnetic order, or give one to a crystal that really has none."], "caution": "Some of these results are doubtful; see the notes after them.", "values": {"plasma_frequency_eV": 0.96, "rms_fermi_velocity_1e5_m_per_s": 1.4, "resistivity_times_mean_free_path_1e-16_ohm_m2": 112, "lowest_plasma_frequency_eV": 0.0, "highest_plasma_frequency_eV": 1.17, "resistivity_times_mean_free_path_along_best_axis_1e-16_ohm_m2": 75.0, "resistivity_times_mean_free_path_along_worst_axis_1e-16_ohm_m2": null}, "structure": {"cell": {"a": 3.3, "c": 7.956}, "sites": [["Eu", "1a", 0, 0, 0], ["Mn", "2d", "1/3", "2/3", 0.3469], ["O", "1b", 0, 0, 0.5], ["O", "2d", "1/3", "2/3", 0.807]], "relaxed_in": "r²SCAN+U (U = 1.7 eV on Mn)", "starting_structure": "a calculated one from the Open Quantum Materials Database"}, "ground_state": {"method": "r²SCAN+U", "program": "dft", "energy_above_hull_meV_per_atom": 100, "magnetic_order": "antiferromagnetic"}, "notes_on_the_results": {"notes": ["The plasma frequency is 1.17 eV in the ab plane and 0.00 along c, with a root mean square of 0.96. On their own k-mesh, these sums have 0.22 states per eV and atom at the Fermi level.", "The resistivity times λ is 75.0 × 10⁻¹⁶ Ω m² in the ab plane and over 100000 along c, with a harmonic mean of 112. A product of over 999 isn't given as a value, since it is only rough, and the k-mesh's noise can make it far too low.", "A plasma frequency under 0.2 eV may be mostly the k-mesh's noise.", "r²SCAN+U puts europium's filled 4f states too high, so the real crystal may be a semiconductor, with no Fermi surface.", "In this method it has few carriers, whose number rests on a slight overlap of the bands, so these figures are only rough.", "The remaining notes are on the crystal's structure and ground state.", "Another structure of this formula, one built by analogy in space group Immm, lies 33 meV per atom below the crystal.", "The lowest calculated mixture of competing phases rests on the fitted energy of Mn, with which that metal's compounds are usually off by 0.1 eV for each of its atoms, and seldom by over 0.3. Alloys and other metal-rich compounds of Mn are left out in r²SCAN+U, and one of them might lower the mixture.", "r²SCAN puts europium's filled 4f states too high, which often closes a gap. In that functional the crystal's electrons nearly fill whole bands, so the real one may well be a semiconductor."]}, "run_times": {"this_property": ["r²SCAN+U single point with band energies, 25 runs (12 atoms, 900 k-points, spin-polarised): from 22 s (bands at 62 k-points) to 1.8 min (bands at 890 k-points) on 16 vCPUs (Intel Xeon), summing to 22 min.", "BoltzTraP2, band interpolation and Boltzmann transport, 4 runs (12 atoms, 14 bands): from 7 s (62 irreducible k-points) to 13 s (1,057 irreducible k-points) on 4 vCPUs (Intel Xeon), summing to 36 s.", "BoltzTraP2, band interpolation and Boltzmann transport, 2 runs (12 atoms, 14 bands): 62 s (3,186 irreducible k-points) and 7.7 min (9,795 irreducible k-points) on 32 vCPUs (AMD EPYC).", "Together these used 11 vCPU-hours."]}}